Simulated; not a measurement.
{"property": "core-level binding energies and their shifts (XPS)", "surface": "bare Mo(110)", "species": "B2H6 (diborane), after a reaction on the surface. It is split into B2H5 (bonded to the surface's Mo) and H (bonded to the surface's Mo). Within the adsorbate 2 B–H bonds opened.", "structure_from": "r²SCAN+rVV10 in our DFT code relaxed it, after a search with a learned potential. That search was for the whole adsorbate and met this product on the way, so other products may lie lower, and the barrier to it wasn't calculated. In that functional it lies at -3.75 eV from the clean slab and the free adsorbate.", "series": ["Core levels of the products of the adsorption of B2H6 on the close-packed faces of bare metals, changing the metal", "Core levels of the products of the adsorption of B2H6 on the metals, nitrides and oxides that meet in selective deposition, changing the surface"], "slab": "The slab was cut from the bulk crystal, with 4 atomic layers. The lowest 2 are held at the bulk's places. Here its cell has 64 Mo, 2 B and 6 H in all, on 1.12 nm², which makes 0.89 of the added species per nm².", "definition": "A binding energy is the energy that takes one electron out of that atom's core shell, with the other electrons relaxed and the nuclei held, as in the main line of an X-ray photoelectron spectrum (XPS). It counts from the Fermi level. For a shift from a gas, the clean face's work function is added. A shift is this line less the other, so that a positive one is a higher binding energy. Its initial-state part is the change in the depth of the shell's Kohn–Sham level without a hole, and its final-state part is the rest, which is negative where the hole is better screened. Satellites, multiplets and vibrations are left out.", "method": "Plane-wave PAW DFT in VASP 6.6.1, in r²SCAN, RPBE and PBEsol, all on that one structure, with a cutoff of 450 eV, real-space projectors, Gaussian smearing of 0.15 eV, a Γ-centred 3×3 mesh, and the Coulomb kernel cut off across the vacuum. The PAW files are Mo_sv, B and H. Each energy is the difference of two self-consistent total energies, with and without the hole (ΔSCF). The hole is spherical and has no spin, and the rest of the core is frozen. The runs have no spin. The electron goes to the Fermi level. Our own classical correction, for a charge and its mirror image with the calculated dipole, takes out the repulsion of the hole's periodic images. Charges are Bader's, from critic2, and count the hole's own. They're only a rough guide to a shift, since a hole makes its atom's basin swell, and the border between two atoms of one element moves easily. So a species' gain of Bader electrons overstates what the hole draws from the slab, most of all where its atom is bonded to the surface. A bond here is a distance within about 0.4 Å of the sum of two covalent radii.", "scale": "The calculation gives only differences, so each functional is made to match one measured line of each element, which no shift depends on: B 1s at 199.98 eV in BCl3 gas (as given by Beach, 1985); Mo 3d5/2 at 227.9 eV from the Fermi level in molybdenum (as given by the X-Ray Data Booklet).", "known_errors": "Our lab check was on faces of metals, clean and with atoms or small molecules. r²SCAN missed 19 measured shifts of the substrate's own top atoms by 0.07 eV on average, or 20% of their mean size (RPBE by 0.06 eV and PBEsol by 0.06 eV), and by 0.1 at most, and had the right sign in 15 of the 15 of 0.2 eV or more. It missed 34 binding energies by 0.20 eV on average, or 0.05% (RPBE by 0.26 eV and PBEsol by 0.27 eV), and by 0.7 at most. In a change of those from one species or surface to another it missed by 0.29 eV, or 23% of the changes' mean size. That met our own marks. It had no case like this one, with such a species on this sort of substrate, so these values' errors may be larger. On the molecules by which we chose the PAW files, r²SCAN's shifts differed on average from those of all-electron PySCF, whose whole core relaxes, by 0.10 eV for B (3%; 5 molecules; 0.12 eV in the final-state part alone) and 0.17 eV for Mo (3%; 4 molecules; 0.04 eV in the final-state part alone). In tests on Al, Cu or Ru, a line moved by 0.02 eV on average and 0.07 at most with the holes twice as far apart, at the same coverage (6 holes, in PBEsol); by 0.01 eV on average and 0.02 at most with a finer k-mesh (6 holes, in PBEsol); by 0.04 eV on average and 0.14 at most with a cutoff of 600 eV and exact projectors (6 holes, in r²SCAN). At the top of a tall species the holes' distance moved one by 0.11 eV. No thicker slab of a metal was tested. No shift of a surface species from a free molecule was checked against measurements, and such a one also has the error of the face's vacuum level. The lines are for this coverage, and include the field of the species in the other cells. In three PBEsol tests outside metals, a quarter of the coverage moved a line by 0.14 to 0.37 eV, or 14 to 27% of the species' change to the vacuum level. A line also depends on its structure: bonds 0.02 Å shorter moved one molecule's Hf 4f by 0.22 eV.", "substrate": {"about": "Its own lines are of a hole in a supercell of 64 atoms of the bulk crystal, at the slab's calculated lattice. The scales' crystals have lattices of their own, so even a pure metal's line can differ a little from the one that sets its scale.", "binding_energy_eV": {"Mo 3d5/2": {"r²SCAN": 227.9, "RPBE": 227.9, "PBEsol": 227.9}}, "clean_face's_work_function_eV": {"r²SCAN": 4.63, "RPBE": 4.45, "PBEsol": 4.74}, "work_function_with_the_species_in_r²SCAN_eV": 4.55}, "lines": [{"line": "B 1s", "atom": "B1", "which_is": "B in B2H5, bonded to 3 H and B, and to 3 Mo of the surface", "atoms_like_it_with_itself": 1, "bond_lengths_ang": {"H": [1.28, 1.3, 1.3], "B": [1.82], "surface Mo": [2.34, 2.35, 2.44]}, "height_over_the_clean_face's_outermost_heavy_atom_ang": 1.7, "binding_energy_eV": {"r²SCAN": 189.07, "RPBE": 189.47, "PBEsol": 189.36}, "shifts": [{"from": "free B2H6's B bonded to 4 H and B", "eV": {"r²SCAN": -3.1, "RPBE": -3.19, "PBEsol": -2.91}, "initial-state_part_in_r²SCAN_eV": 0.66, "final-state_part_in_r²SCAN_eV": -3.76}], "in_r²SCAN": {"bader_charge_without_and_with_the_hole_e": [0.92, -0.66], "species'_gain_of_bader_electrons_with_the_hole": 0.88, "correction_for_the_hole's_images_already_included_eV": 0.0}}, {"line": "B 1s", "atom": "B2", "which_is": "B in B2H5, bonded to 3 H and B, and to 2 Mo of the surface", "atoms_like_it_with_itself": 1, "bond_lengths_ang": {"H": [1.2, 1.28, 1.4], "B": [1.82], "surface Mo": [2.29, 2.46]}, "height_over_the_clean_face's_outermost_heavy_atom_ang": 2.0, "binding_energy_eV": {"r²SCAN": 188.62, "RPBE": 189.02, "PBEsol": 188.92}, "shifts": [{"from": "free B2H6's B bonded to 4 H and B", "eV": {"r²SCAN": -3.55, "RPBE": -3.64, "PBEsol": -3.35}, "initial-state_part_in_r²SCAN_eV": 0.13, "final-state_part_in_r²SCAN_eV": -3.68}], "in_r²SCAN": {"bader_charge_without_and_with_the_hole_e": [1.0, -0.57], "species'_gain_of_bader_electrons_with_the_hole": 0.87, "correction_for_the_hole's_images_already_included_eV": -0.01}}, {"line": "Mo 3d5/2", "atom": "Mo3", "which_is": "surface Mo bonded to H and 10 Mo, and to 2 B of the species", "atoms_like_it_with_itself": 1, "bond_lengths_ang": {"H": [2.03], "Mo": "2.66 to 3.15", "species B": [2.29, 2.34]}, "height_over_the_clean_face's_outermost_heavy_atom_ang": 0.0, "binding_energy_eV": {"r²SCAN": 227.67, "RPBE": 227.67, "PBEsol": 227.66}, "shifts": [{"from": "the substrate's own line", "eV": {"r²SCAN": -0.23, "RPBE": -0.23, "PBEsol": -0.24}, "initial-state_part_in_r²SCAN_eV": -0.19, "final-state_part_in_r²SCAN_eV": -0.04}], "in_r²SCAN": {"bader_charge_without_and_with_the_hole_e": [0.34, -0.15], "correction_for_the_hole's_images_already_included_eV": 0.0}}, {"line": "Mo 3d5/2", "atom": "Mo4", "which_is": "surface Mo bonded to H and 10 Mo", "atoms_like_it_with_itself": 2, "bond_lengths_ang": {"H": [1.91], "Mo": "2.64 to 3.14"}, "height_over_the_clean_face's_outermost_heavy_atom_ang": 0.0, "binding_energy_eV": {"r²SCAN": 227.73, "RPBE": 227.72, "PBEsol": 227.72}, "shifts": [{"from": "the substrate's own line", "eV": {"r²SCAN": -0.16, "RPBE": -0.18, "PBEsol": -0.18}, "initial-state_part_in_r²SCAN_eV": -0.08, "final-state_part_in_r²SCAN_eV": -0.08}], "in_r²SCAN": {"bader_charge_without_and_with_the_hole_e": [0.12, -0.32], "range_of_the_like_atoms'_initial-state_shifts_from_this_one_eV": [0.0, 0.07], "correction_for_the_hole's_images_already_included_eV": 0.0}}, {"line": "Mo 3d5/2", "atom": "Mo5", "which_is": "surface Mo bonded to H and 10 Mo, and to B of the species", "atoms_like_it_with_itself": 3, "bond_lengths_ang": {"H": [2.02], "Mo": "2.67 to 3.21", "species B": [2.44]}, "height_over_the_clean_face's_outermost_heavy_atom_ang": 0.1, "binding_energy_eV": {"r²SCAN": 227.83, "RPBE": 227.81, "PBEsol": 227.81}, "shifts": [{"from": "the substrate's own line", "eV": {"r²SCAN": -0.07, "RPBE": -0.09, "PBEsol": -0.09}, "initial-state_part_in_r²SCAN_eV": 0.04, "final-state_part_in_r²SCAN_eV": -0.11}], "in_r²SCAN": {"bader_charge_without_and_with_the_hole_e": [0.19, -0.26], "range_of_the_like_atoms'_initial-state_shifts_from_this_one_eV": [-0.2, 0.01], "correction_for_the_hole's_images_already_included_eV": 0.0}}], "agreement_of_the_functionals": {"shifts_whose_sign_they_agree_on": 4, "shifts_whose_sign_they_disagree_on": 0, "other_shifts_within_0.1_eV_of_zero_in_one_or_more": 1, "their_mean_span": "0.12 eV, or 9% of the shifts' mean size"}, "clean_face's_top_atoms'_binding_energies_in_r²SCAN_eV": ["Mo bonded to 10 Mo, 0.0 Å deep: 227.71", "Mo bonded to 14 Mo, 2.1 Å deep: 228.03"], "structure": {"about": "In Å, with z along the outward normal. The atoms with lines are numbered, and the rest of the species and the slab's nearest atoms follow.", "cell_ang": [[10.891, 0.0, 0.0], [-3.63, 10.268, 0.0], [0.0, 0.0, 20.0]], "atoms": ["B1 0.00 0.00 0.00", "B2 1.79 0.01 0.31", "Mo3 1.27 1.03 -1.68", "Mo4 0.33 3.66 -1.69", "Mo5 -1.48 1.12 -1.58", "H -0.91 0.83 0.33", "H -0.48 -1.21 0.13", "H 2.16 -1.21 0.36", "H 0.66 -0.08 1.12", "H 2.43 0.65 1.09", "Mo -0.55 -1.51 -1.72", "H 1.63 2.73 -0.63", "Mo 2.24 -1.50 -1.58", "Mo 1.26 4.92 -3.83", "Mo -0.55 2.36 -3.82", "Mo 0.36 -0.22 -3.84", "Mo -2.36 3.63 -1.68", "Mo -4.17 1.06 -1.68", "Mo -0.56 6.21 -1.69", "Mo 2.20 2.39 -3.86", "Mo -2.36 -0.22 -3.82", "Mo 3.08 3.61 -1.69", "Mo 4.03 1.04 -1.67", "Mo 3.08 -0.21 -3.81", "Mo -1.47 4.92 -3.84", "Mo -3.26 2.35 -3.82", "Mo 2.16 6.21 -1.70", "Mo -3.28 -1.49 -1.70", "Mo 4.91 -1.51 -1.69", "Mo -3.26 6.20 -1.69"]}, "run_times": ["the ground state of a slab in VASP, in PBEsol and then RPBE and then r²SCAN (72 atoms): 1,957 s on 16 vCPUs (AMD EPYC).", "a core hole of a slab in VASP, in PBEsol and then RPBE and then r²SCAN, 5 runs (72 atoms): 2,326 to 3,001 s each on 16 vCPUs (AMD EPYC)."]}